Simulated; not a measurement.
{"formula": "MnIn2TeO8", "space_group": "Cmmm", "property": "altermagnetism and spin splitting", "method": {"name": "r²SCAN+U (U = 1.7 eV on Mn)", "program": "dft", "known_error": "Its classing of a given order agreed with a second analysis for all 137 antiferromagnets in our tests, so it is as sure as the calculated order and structure."}, "notes": ["These values belong to the calculated collinear order, which may well not be the real one, and another order would have others.", "In the calculated order, spins are opposed in half of the Mn–Mn pairs at 4.77 Å and in all at 6.20 Å. The real crystal's pattern can be another.", "The values leave out spin–orbit coupling.", "The remaining notes are on the crystal's structure and ground state.", "In our tests on oxides, the gap in r²SCAN with a U missed measured ones by 0.5 eV on average, and was about as often too wide as too narrow.", "r²SCAN+U can choose the wrong magnetic order, or give one to a crystal that really has none."], "structure": {"cell": {"a": 6.568, "b": 6.913, "c": 6.203}, "sites": [["Mn", "2a", 0, 0, 0], ["In", "4l", 0, 0.5, 0.2424], ["Te", "2d", 0, 0, 0.5], ["O", "4g", 0.2819, 0, 0], ["O", "4h", 0.2901, 0, 0.5], ["O", "8n", 0, 0.1774, 0.2545]], "relaxed_in": "r²SCAN+U (U = 1.7 eV on Mn)", "starting_structure": "a guess, made by putting other elements into a known structure and scaling its cell"}, "values": {"is_altermagnet": false, "largest_spin_moment_within_a_sphere_μB": 2.64}, "ground_state": {"method": "r²SCAN+U", "program": "dft", "energy_above_hull_meV_per_atom": 94, "magnetic_order": "antiferromagnetic"}, "notes_on_the_results": {"notes": ["It isn't an altermagnet, since a translation takes one spin's atoms to the other's, which makes the two spins' bands the same at every k-point. None of the orders that were searched is one."]}}